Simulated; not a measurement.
{"material": "amorphous SiO₂/largely crystalline HfO₂ with an oxide layer of 50% Al and 50% Sc", "family": "dipole layers between amorphous silica and largely crystalline hafnia", "design": {"dopant": "Sc", "codopant": "Al", "share": 50}, "added_cations_1e14_per_cm2": {"Al": 3.63, "Sc": 3.63}, "method": "Learned potentials made this structure. NEP89 quenched the two films, and PET-MAD relaxed them, and then, with every mass set to 25 u, melted the middle of the stack at 5000 K, held it at 3200 K for 4.5 ps, cooled it to 1400 K in 9 ps and then to 100 K, and relaxed it. r²SCAN at 500 eV (PAW, Γ point, dipole correction) then relaxed it for up to 12 steps, towards 0.12 eV/Å. Atoms tagged 0 stayed where the potentials put them, and those tagged 2 moved as one body. The undoped stacks' and crystalline oxides' values were calculated beforehand in the DFT code, with the same PAW files. A threshold shift is the vacuum step of a blank, which is the same stack with a layer of HfO₂, less this stack's.", "check_against_measurements": "This method missed its check: for six elements, differences between mean shifts were 0.32 V off, where 0.25 was allowed and predicting no change gives 0.44. That supports a large change's direction, and not its size. The other quantities are unchecked. Measured with Al alone, in other stacks: +40 mV for each 10¹⁴/cm² (Suarez-Segovia et al., IEEE Electron Device Letters), and +0.12 V for 0.56 nm of its oxide (Zheng et al., IEEE Transactions on Electron Devices, 2022). Measured with Sc alone, in other stacks: −0.05 V for a whole film of its oxide, with fixed charge taken out (Adachi et al., ECS Transactions 11(4), 157, 2007).", "limits": "There is no silicon channel, gate metal or fixed charge, and the layer was put at the interface by hand. The potentials have no explicit long-range electrostatics. PET-MAD's energies favour large dipoles more than r²SCAN's do, so it probably exaggerates differences between layers. The slab's free faces can set its gap. The melt's height is fixed by an assumed volume for each oxide, which the added thickness mostly repeats.", "note": "This is one small glass. Its step scatters from glass to glass by 0.6 to 1.2 V, depending on the layer, so only the mean of many is a prediction. A state's shares are as the DFT code divides it among the atoms, and another division would give other shares.", "zero_of_the_shifts": "The blank only adds HfO₂ to HfO₂, which should shift nothing, yet its vacuum step lies 0.26 ± 0.05 V from that of the stack with no layer, for an unknown cause. So the zero of these shifts is unsure by about that much, and those from the blank were mostly more negative than the measured ones. This layer's mean shift is negative from the blank and positive from the stack with no layer, so the calculation doesn't show which way it moves a threshold.", "threshold_shift_of_all_cells_V": {"mean": -0.108, "standard_error": 0.071, "cells": 127, "mean_from_the_stack_with_no_layer": 0.156}, "r2SCAN": {"vacuum_step_hafnia_less_silica_eV": -2.123, "slab_gap_eV": 4.115, "highest_filled_state_shares": {"O": 0.95, "Si": 0.02, "Hf": 0.01, "Al": 0.01, "Sc": 0.01}, "lowest_empty_state_shares": {"O": 0.39, "Si": 0.0, "Hf": 0.6, "Al": 0.0, "Sc": 0.01}, "threshold_shift_V": 0.262, "largest_force_left_eV_per_angstrom": 0.109, "dopants": {"Al": {"effective_coordination_number": 3.68, "oxygen_bond_angstrom": 1.756, "share_of_its_oxygens_on_Si": 0.47, "share_of_its_oxygens_on_Hf": 0.53}, "Sc": {"effective_coordination_number": 4.9, "oxygen_bond_angstrom": 2.075, "share_of_its_oxygens_on_Si": 0.21, "share_of_its_oxygens_on_Hf": 0.89}}, "Si_O_Si_bridges": 40, "oxygens_on_one_Si": 16, "O_O_bonds": 0}, "structure_from_the_learned_potentials": {"cell_angstrom": [10.5, 10.5, 29.0], "elements": "O O O O Si O Si O O O O O Si O O Si Si Si O Si Si O O O Si O Si O O Si O O O Si O O O O O Si Si O O Si O O O O O Si Si O O O O O O Si Si O Si O O O Si Si O O Si O O Si O Hf Hf O O O O O O O O O O O O Hf O O Hf Hf O O O Hf Hf O O Hf O Hf Hf O Hf Hf Hf Hf O O Hf O Hf O O O O O O O O O O Hf O O O O Hf Hf Hf Hf O O O O Hf O Hf O O Hf O O O O Al O Sc O O Al O Al Al O O O Sc Sc Sc O O O", "tags": "01001111001000010100011011110001001000001110110010001011111100011010110121211222221112211222122211121112112111222212111121112122211212222221211111111111111111111111", "positions_angstrom": [[7.958, 3.794, 7.859], [6.33, 8.544, 10.166], [5.118, 6.359, 5.559], [9.864, 5.05, 6.308], [3.621, 10.256, 10.612], [0.888, 2.926, 10.056], [4.563, 3.345, 10.253], [6.993, 7.589, 12.648], [9.252, 0.925, 8.01], [0.346, 1.408, 5.877], [2.88, 6.266, 13.084], [6.62, 9.999, 7.873], [1.799, 3.466, 8.821], [5.679, 4.941, 7.647], [5.818, 0.955, 5.7], [9.969, 6.02, 15.875], [1.825, 1.175, 6.555], [6.703, 7.254, 11.083], [1.164, 7.209, 6.766], [4.845, 2.131, 6.25], [5.746, 4.946, 6.015], [6.074, 3.872, 9.887], [7.897, 9.379, 14.803], [1.703, 10.051, 6.56], [0.886, 1.457, 10.826], [5.383, 6.334, 11.138], [5.118, 3.253, 13.074], [7.456, 0.629, 10.336], [5.318, 7.782, 7.888], [0.31, 5.913, 7.34], [3.46, 8.271, 6.214], [4.881, 1.775, 10.239], [8.858, 8.914, 9.039], [5.643, 9.071, 8.822], [2.804, 8.919, 11.09], [2.117, 8.838, 8.639], [7.311, 4.863, 5.55], [4.976, 3.59, 5.498], [1.847, 2.175, 7.843], [2.095, 8.552, 7.04], [9.419, 7.504, 9.632], [9.779, 0.307, 15.991], [4.219, 3.936, 11.765], [9.296, 1.217, 6.38], [2.746, 0.557, 18.888], [3.327, 3.783, 9.335], [4.357, 10.012, 9.14], [9.771, 6.56, 8.365], [0.744, 6.498, 14.951], [6.4, 3.652, 8.331], [5.002, 7.804, 6.288], [8.697, 2.614, 5.804], [8.201, 6.811, 10.497], [8.28, 0.032, 5.831], [10.18, 0.458, 10.296], [4.953, 10.361, 11.63], [0.345, 7.784, 10.4], [8.869, 0.078, 9.396], [6.034, 1.024, 11.159], [9.097, 3.047, 14.074], [6.719, 10.214, 6.235], [3.318, 1.574, 5.977], [5.481, 2.404, 7.76], [0.624, 1.7, 12.37], [8.343, 10.125, 16.14], [8.514, 4.124, 6.362], [2.408, 0.86, 10.579], [6.064, 8.851, 5.611], [1.816, 5.552, 14.077], [4.945, 8.238, 14.943], [1.253, 4.799, 8.072], [1.954, 7.96, 10.067], [6.512, 2.419, 21.678], [6.434, 0.773, 18.168], [7.977, 2.417, 23.071], [7.418, 2.692, 18.656], [10.096, 4.215, 19.587], [1.259, 5.92, 21.681], [1.259, 9.424, 21.678], [1.262, 2.423, 21.688], [9.235, 9.433, 21.48], [4.023, 7.673, 23.437], [7.947, 9.201, 17.447], [2.885, 0.014, 15.916], [7.405, 5.638, 18.566], [6.829, 4.165, 23.5], [3.986, 9.434, 21.481], [9.156, 2.179, 19.473], [9.902, 6.778, 17.343], [4.021, 4.171, 23.447], [5.399, 7.668, 21.971], [7.982, 5.916, 23.069], [1.88, 5.732, 18.004], [1.584, 7.672, 23.49], [9.237, 2.42, 21.488], [5.393, 0.67, 21.97], [4.316, 6.348, 16.091], [0.047, 7.631, 19.803], [2.802, 5.003, 15.299], [0.143, 0.672, 21.973], [5.121, 9.501, 17.607], [6.517, 7.542, 18.27], [3.852, 9.423, 19.406], [6.834, 7.667, 23.496], [1.129, 3.928, 17.952], [6.913, 7.758, 14.557], [7.982, 9.421, 23.067], [3.733, 2.291, 19.265], [10.427, 0.649, 19.938], [8.013, 0.424, 19.372], [2.731, 5.92, 23.067], [6.509, 9.419, 21.681], [2.73, 2.421, 23.075], [9.269, 4.171, 23.444], [2.386, 3.785, 19.558], [1.578, 0.67, 23.499], [4.874, 4.346, 16.331], [5.187, 0.664, 19.852], [2.73, 7.81, 19.398], [6.375, 6.731, 16.266], [9.268, 0.669, 23.445], [0.45, 9.498, 17.873], [5.04, 4.091, 19.682], [9.211, 6.142, 19.32], [6.826, 0.67, 23.496], [10.312, 2.246, 17.81], [4.02, 0.672, 23.444], [1.581, 4.174, 23.502], [0.146, 7.672, 21.968], [6.171, 4.13, 17.864], [9.458, 9.425, 19.25], [0.145, 4.169, 21.976], [5.1, 2.214, 17.752], [9.236, 5.922, 21.484], [9.274, 7.674, 23.437], [3.989, 5.917, 21.484], [2.73, 9.424, 23.065], [3.986, 2.424, 21.489], [5.394, 4.166, 21.975], [7.479, 1.014, 16.372], [6.51, 5.915, 21.685], [9.252, 2.404, 16.01], [5.372, 7.976, 19.842], [7.592, 3.72, 16.24], [2.575, 2.767, 17.109], [4.096, 2.691, 14.18], [0.367, 2.782, 13.656], [2.669, 6.524, 10.244], [3.399, 5.721, 19.471], [6.001, 4.487, 13.611], [10.208, 4.464, 16.371], [3.991, 9.239, 16.096], [0.712, 2.173, 15.278], [3.545, 3.366, 15.696], [3.723, 6.046, 11.554], [8.067, 7.829, 19.53], [6.135, 2.103, 12.417], [3.029, 7.82, 16.623], [1.343, 0.72, 16.767], [7.742, 4.459, 14.452], [1.366, 7.712, 17.911], [4.794, 6.194, 18.056], [1.027, 4.362, 13.385], [8.621, 6.268, 14.94]]}, "structure_after_r2SCAN": {"cell_angstrom": [10.5, 10.5, 29.0], "elements": "O O O O Si O Si O O O O O Si O O Si Si Si O Si Si O O O Si O Si O O Si O O O Si O O O O O Si Si O O Si O O O O O Si Si O O O O O O Si Si O Si O O O Si Si O O Si O O Si O Hf Hf O O O O O O O O O O O O Hf O O Hf Hf O O O Hf Hf O O Hf O Hf Hf O Hf Hf Hf Hf O O Hf O Hf O O O O O O O O O O Hf O O O O Hf Hf Hf Hf O O O O Hf O Hf O O Hf O O O O Al O Sc O O Al O Al Al O O O Sc Sc Sc O O O", "tags": "01001111001000010100011011110001001000001110110010001011111100011010110121211222221112211222122211121112112111222212111121112122211212222221211111111111111111111111", "positions_angstrom": [[7.958, 3.794, 7.859], [6.38, 8.578, 10.158], [5.118, 6.359, 5.559], [9.864, 5.05, 6.308], [3.649, 10.281, 10.612], [0.868, 2.932, 10.036], [4.59, 3.344, 10.253], [7.197, 7.618, 12.595], [9.252, 0.925, 8.01], [0.346, 1.408, 5.877], [3.32, 6.477, 13.061], [6.62, 9.999, 7.873], [1.799, 3.466, 8.821], [5.679, 4.941, 7.647], [5.818, 0.955, 5.7], [10.47, 6.222, 15.781], [1.825, 1.175, 6.555], [6.825, 7.288, 11.042], [1.164, 7.209, 6.766], [4.845, 2.131, 6.25], [5.746, 4.946, 6.015], [6.1, 3.861, 9.881], [8.474, 9.598, 14.565], [1.703, 10.051, 6.56], [0.925, 1.463, 10.799], [5.558, 6.324, 11.058], [5.444, 3.333, 12.98], [7.486, 0.615, 10.282], [5.318, 7.782, 7.888], [0.31, 5.913, 7.34], [3.46, 8.271, 6.214], [4.9, 1.774, 10.228], [8.858, 8.914, 9.039], [5.643, 9.071, 8.822], [2.827, 8.952, 11.097], [2.117, 8.838, 8.639], [7.311, 4.863, 5.55], [4.976, 3.59, 5.498], [1.847, 2.175, 7.843], [2.095, 8.552, 7.04], [9.479, 7.527, 9.615], [10.297, 0.564, 15.868], [4.382, 3.971, 11.77], [9.296, 1.217, 6.38], [3.427, 0.808, 18.948], [3.318, 3.776, 9.382], [4.357, 10.012, 9.14], [9.771, 6.56, 8.365], [1.242, 6.668, 14.858], [6.4, 3.652, 8.331], [5.002, 7.804, 6.288], [8.697, 2.614, 5.804], [8.288, 6.806, 10.468], [8.28, 0.032, 5.831], [10.194, 0.473, 10.314], [4.994, 10.384, 11.619], [0.398, 7.786, 10.389], [8.89, 0.081, 9.391], [6.086, 1.022, 11.105], [9.592, 3.295, 13.998], [6.719, 10.214, 6.235], [3.318, 1.574, 5.977], [5.481, 2.404, 7.76], [0.81, 1.747, 12.356], [8.862, 10.369, 15.912], [8.514, 4.124, 6.362], [2.435, 0.87, 10.505], [6.064, 8.851, 5.611], [2.296, 5.699, 14.026], [5.532, 8.473, 14.881], [1.253, 4.799, 8.072], [2.005, 7.979, 10.071], [7.249, 2.662, 21.534], [7.077, 1.0, 17.996], [8.713, 2.66, 22.926], [8.131, 2.915, 18.389], [10.773, 4.449, 19.459], [1.995, 6.162, 21.537], [1.996, 9.667, 21.534], [1.998, 2.665, 21.543], [9.971, 9.675, 21.336], [4.76, 7.916, 23.293], [8.44, 9.44, 17.216], [3.452, 0.254, 15.833], [8.047, 5.876, 18.424], [7.566, 4.408, 23.356], [4.723, 9.676, 21.337], [9.814, 2.408, 19.336], [10.473, 7.039, 17.216], [4.758, 4.414, 23.303], [6.136, 7.91, 21.827], [8.718, 6.159, 22.925], [2.495, 5.976, 17.88], [2.321, 7.915, 23.346], [9.974, 2.663, 21.344], [6.13, 0.912, 21.826], [4.86, 6.577, 15.974], [0.718, 7.867, 19.655], [3.296, 5.176, 15.244], [0.88, 0.915, 21.828], [5.694, 9.738, 17.474], [7.153, 7.774, 18.105], [4.525, 9.668, 19.285], [7.571, 7.91, 23.352], [1.761, 4.161, 17.857], [7.468, 7.962, 14.453], [8.718, 9.664, 22.922], [4.408, 2.538, 19.17], [11.1, 0.893, 19.799], [8.696, 0.657, 19.164], [3.468, 6.162, 22.922], [7.245, 9.662, 21.537], [3.466, 2.664, 22.931], [10.006, 4.414, 23.3], [3.068, 4.058, 19.436], [2.314, 0.912, 23.355], [5.408, 4.576, 16.238], [5.922, 0.897, 19.715], [3.389, 8.061, 19.247], [6.942, 6.888, 16.115], [10.005, 0.912, 23.301], [1.07, 9.744, 17.715], [5.754, 4.321, 19.563], [9.85, 6.387, 19.178], [7.563, 0.912, 23.352], [10.948, 2.464, 17.676], [4.756, 0.915, 23.299], [2.317, 4.416, 23.358], [0.883, 7.915, 21.824], [6.8, 4.373, 17.696], [10.131, 9.674, 19.114], [0.882, 4.412, 21.832], [5.74, 2.456, 17.629], [9.973, 6.165, 21.34], [10.01, 7.916, 23.293], [4.725, 6.16, 21.34], [3.467, 9.667, 22.921], [4.723, 2.667, 21.345], [6.13, 4.409, 21.831], [7.98, 1.25, 16.132], [7.247, 6.158, 21.541], [9.754, 2.683, 15.938], [6.069, 8.208, 19.709], [8.088, 3.986, 16.047], [3.157, 2.935, 17.042], [4.514, 2.804, 14.169], [0.825, 2.966, 13.542], [2.762, 6.559, 10.235], [4.035, 5.992, 19.352], [6.428, 4.525, 13.415], [10.713, 4.689, 16.341], [4.556, 9.48, 15.978], [1.227, 2.431, 15.167], [4.083, 3.571, 15.648], [3.912, 6.12, 11.473], [8.738, 8.083, 19.344], [6.334, 2.111, 12.306], [3.59, 8.056, 16.479], [1.849, 0.969, 16.556], [8.188, 4.662, 14.241], [1.984, 7.95, 17.772], [5.399, 6.455, 17.925], [1.554, 4.514, 13.268], [9.143, 6.449, 14.819]]}, "run_times": ["melt and quench of 2 cells with the learned potential PET-MAD, 64 runs (164 atoms): 2,060 to 5,225 s each on 4 vCPUs (AMD EPYC, Intel Xeon).", "r²SCAN relaxation, 128 runs (164 atoms): 98 to 963 s each on 16 vCPUs (AMD EPYC, Intel Xeon).", "HSE06 single point, 4 runs (164 atoms): 377 to 1,376 s each on 16 vCPUs (AMD EPYC, Intel Xeon)."]}